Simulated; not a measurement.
{"formula": "RbTl2RuF6", "space_group": "Pmmn", "property": "magnetic ground state among collinear orders", "method": {"name": "r²SCAN", "program": "dft", "known_error": "On insulators without a U in our tests, it told rightly whether a magnet has a net moment or is an antiferromagnet in 124 of 135, missed measured ordered moments by 0.4 μB on average, and gave an order to 9 of 22 that really have none. Its competing phases and elements may have used any of our builds. Put on one zero, their energies agreed within 0.13 meV per atom in nine of ten, but about one magnetic run in fifty ended in another state."}, "notes": ["The moments are spins alone, and a site's is that within a sphere whose radius is about 0.4 of its atom's shortest bond. That holds only a third to three quarters of a 4d or 5d ion's spin.", "The values with spin–orbit coupling rest on a further run, with no atom moved and the spins started along c. All the others leave it out.", "The magnetic orders were compared without spin–orbit coupling, which is strong on Ru, and can change which is lowest."], "caution": "Some of these results are doubtful; see the notes after them.", "values": {"magnetic_order": "antiferromagnetic", "kind_of_order_is_decided_in_this_method": false, "net_moment_μB_per_formula_unit": 0.0, "site_moments_μB": {"Ru": [0.65, -0.65]}, "with_spin_orbit": {"sizes_of_spin_moments_μB": {"Ru": 0.64}}, "without_it_on_the_same_k_points": {"sizes_of_spin_moments_μB": {"Ru": 0.65}}, "list_of_orders": [{"order": "spins opposed in all of the Ru–Ru pairs at 6.02 Å, half at 6.13 Å, half at 7.08 Å and all at 7.32 Å", "energy_meV_per_magnetic_atom": -0.3}, {"order": "spins opposed in none of the Ru–Ru pairs at 6.02 Å, all at 6.13 Å, none at 7.08 Å and all at 7.32 Å", "energy_meV_per_magnetic_atom": -0.3}, {"order": "spins opposed in all of the Ru–Ru pairs at 6.02 Å, half at 6.13 Å, half at 7.08 Å and none at 7.32 Å", "energy_meV_per_magnetic_atom": -0.3}, {"order": "the ground state's order (spins opposed in none of the Ru–Ru pairs at 6.02 Å, all at 6.13 Å, all at 7.08 Å and none at 7.32 Å)", "energy_meV_per_magnetic_atom": -0.3}, {"order": "parallel spins", "energy_meV_per_magnetic_atom": 0}]}, "structure": {"origin_choice": 2, "cell": {"a": 6.025, "b": 9.088, "c": 7.319}, "sites": [["Rb", "2a", 0.25, 0.25, 0.1826], ["Tl", "4e", 0.25, 0.0419, 0.6817], ["Ru", "2b", 0.25, 0.75, 0.309], ["F", "4e", 0.25, 0.5313, 0.3167], ["F", "4f", 0.4996, 0.25, 0.5056], ["F", "4f", 0.5042, 0.25, 0.8748]], "relaxed_in": "r²SCAN", "starting_structure": "a calculated one from the Alexandria database"}, "ground_state": {"method": "r²SCAN", "program": "dft", "energy_above_hull_meV_per_atom": 45}, "notes_on_the_results": {"notes": ["By their coarse meshes of k-points, the list's energies can be several meV off.", "The lowest orders that were compared lie within 1 meV per magnetic atom of each other, so in this method the crystal would order only below about 10 K, if at all, unless other pairs of spins couple more strongly.", "The magnetic order is undecided, since the lowest states are too close to rank with confidence. One of them has a net moment of 1.0 μB per formula unit, and the values are for another. Spins are parallel out to 6.02 Å, and opposed in all of the Ru–Ru pairs at 6.13 Å and in all at 7.08 Å. The spins form alternating (010) layers, 4.5 Å apart. With its spins parallel, the net moment is 1.00 μB per formula unit, which counts the spin outside the spheres too.", "This is the lowest state found from nine collinear starts. The list's distances and energies, per Ru, are from rougher runs with fewer k-points, on the structure relaxed from parallel spins. With the full k-points, and relaxed only where that promised a gain, this state lies 0.3 meV per Ru below parallel spins. Relaxing this order promised next to no gain, so its structure is the one to which the parallel start relaxed. The gap depends on the order: in r²SCAN and on the same k-points, another state, with a net moment of 1.0 μB per formula unit, has a gap that is 0.06 eV narrower. The list leaves out further states, from −0.2 up.", "Without a U, the gap in r²SCAN of a compound with moments on an open d shell can be several times too narrow."]}}